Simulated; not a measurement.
{"formula": "Ni2HfGe", "space_group": "P6_3/mmc", "property": "optical response and colour of a metal", "method": {"name": "r²SCAN", "program": "dft", "known_error": "In our tests on 21 metals, its reflectance near 633 nm missed the measured one by 4 percentage points in the median, but by 19 to 28 in copper, TiN and AuAl₂, and in an earlier test by 38 in VN."}, "notes": ["The spectrum is that of independent particles, without local fields or spin–orbit coupling. The free electrons' damping isn't calculated, but taken as 0.1 eV. The transitions between bands are smeared by 0.1 eV, and their lifetimes, which would smooth peaks and dips, are left out.", "A reflectance is a flat surface's at normal incidence, and the colour is that of its mirror reflection in daylight. They and ε are means over polarisations. The film is free-standing and has that mean ε, and the sunlight is AM1.5G. The sphere is far smaller than the wavelength, and a value for a range is a mean over photon energy. The dip is the lowest clear local minimum from 390 to 750 nm, and its place is only rough.", "The lowest plasmon is taken as the first energy at which ε₁ rises through zero with an ε₂ under 2, or under 5 if that zero is sharp. The strongest peak of energy loss can lie far higher. Over 8 eV ε₁ often grazes zero, so the plasmon can be many eV wide, and another zero could have counted. Its energy hasn't been tested against measurement."], "structure": {"cell": {"a": 4.013, "c": 8.029}, "sites": [["Ni", "4f", "1/3", "2/3", 0.5858], ["Hf", "2c", "1/3", "2/3", 0.25], ["Ge", "2a", 0, 0, 0]], "relaxed_in": "r²SCAN", "starting_structure": "a guess, made by putting other elements into a known structure and scaling its cell"}, "values": {"unscreened_plasma_energy_of_free_electrons_eV": 3.86, "least_unscreened_plasma_energy_over_polarisations_eV": 2.3, "polarisation_of_plasmon_and_onset": "across c", "lowest_plasmon_eV": 15.63, "interband_onset_eV": null, "reflectance_percent": {"450 nm": 41, "550 nm": 45, "633 nm": 43, "650 nm": 41}, "permittivity_at_633_nm": {"ε1": 9.0, "ε2": 14}, "dip_in_reflectance": {"wavelength_nm": 470, "reflectance_percent": 40}, "interband_ε2": {"0.5 eV": 3.4, "0.75 eV": 15, "1 eV": 39, "1.25 eV": 30, "1.5 eV": 16, "2 eV": 15, "3 eV": 12, "5 eV": 13}, "colour_CIELAB": {"L*": 72, "a*": 0, "b*": 4, "C*": 4}, "sunlight_absorbed_by_an_opaque_piece_percent": 50, "daylight_through_a_10_nm_film_percent": 29, "width_of_hyperbolic_range_eV": 0.11, "absorption_of_a_small_sphere_in_water_um2_per_um3": {"400 to 700 nm": 13, "700 to 1350 nm": 5.9}, "mean_interband_ε2_from_800_to_2500_nm": 23}, "ground_state": {"method": "r²SCAN", "program": "dft", "energy_above_hull_meV_per_atom": 26, "magnetic_order": "none"}, "notes_on_the_results": {"notes": ["The free electrons' plasma energy is 3.86 eV (4.4 across c and 2.3 along c). The plasmon is given for light polarised across c, where the crystal conducts best. That polarisation's ε₁ first rises through zero at 0.68 eV, but with an ε₂ of 18 that is too damped to count as a plasmon. The lowest zero that is sharp, or has little loss, is the plasmon at 15.63 eV.", "Up to 8 eV, the mean ε₂ of the transitions between bands has local peaks of 41 at 1.1 eV, 17 at 2.1 eV and 16 at 3.5 eV. For light polarised across c, the ε₂ of the transitions between bands is already over 1 at 0.3 eV, the lowest energy that is looked at, so no onset is given. A clear window, in which it stays under 1 just above the plasmon, is looked for only where the plasmon lies under 5 eV.", "At 633 nm, depending on the polarisation, it reflects 41% across c and 46% along c, a contrast of 6 points by the unrounded values.", "Between 0.5 and 5 eV, a small sphere of it in water absorbs with its most prominent peak at 1.80 eV, where its cross-section for each volume is 12 μm² per μm³ and ε is 1.2 + 11i for the polarisation that absorbs most. By 5 eV that cross-section has risen further, to 39. The sphere's plasmon needs ε₁ near −3.5 and a small ε₂.", "From 0.48 eV to 0.59 eV the crystal is hyperbolic: ε₁ is negative for one polarisation and positive for another, and in both larger in size than ε₂. The loss matters least at 0.52 eV, where ε is −36 + 18i across c and 12 + 5.7i along c. Its lower end is set by the positive ε₁, and just beyond it ε is 5.9 + 6.3i along c. Its upper end is set by the negative ε₁, and just beyond it ε is −15 + 16i across c."]}, "run_times": {"this_property": ["r²SCAN single point with independent-particle optics (8 atoms, 726 k-points, 144 bands, k·p interpolation between the k-points): 2.9 min on 4 vCPUs (Intel Xeon)."]}}